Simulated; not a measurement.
{"formula": "Ca5Rh", "space_group": "Pnma", "property": "Bader charges", "method": {"name": "r²SCAN, with Bader's analysis of the density", "program": "our DFT code", "known_error": "In our tests on over 100 crystals, our DFT code's and VASP's mean charges of an element differed by 0.01 e in the median, and by about 0.3 e at most, in perchlorates, where our DFT code's match a calculation with all the electrons."}, "notes": ["Sites are numbered by element in the order of the structure's list, and are given only where an element's atoms differ by 0.05 e or more.", "A Bader charge is not an oxidation state: in a salt it's usually smaller, and in an alloy it also counts how the atoms share the space.", "Our own script averages the atoms' charges, and gives any maximum of the density on a bond between two like atoms of a non-metal or metalloid to those atoms.", "Electrons between the atoms, as in an electride, count as an atom's unless the density has a maximum there."], "values": {"mean_charges_e": {"Ca": 0.73, "Rh": -3.67}, "charges_of_unlike_sites_e": {"Ca1": 1.1, "Ca2": 1.04, "Ca3": 0.24}, "mean_basin_volumes_Å3": {"Ca": 28.1, "Rh": 65.7}}, "structure": {"cell": {"a": 7.571, "b": 16.056, "c": 6.785}, "sites": [["Ca", "4c", 0.0887, 0.25, 0.1565], ["Ca", "8d", 0.0363, 0.6463, 0.3221], ["Ca", "8d", 0.1937, 0.5639, 0.8535], ["Rh", "4c", 0.2574, 0.25, 0.5338]], "relaxed_in": "r²SCAN", "starting_structure": "a calculated one from the Materials Project"}, "ground_state": {"method": "r²SCAN", "program": "our DFT code", "energy_above_hull_meV_per_atom": 0, "magnetic_order": "none"}, "run_times": {"this_property": ["Our DFT code, r²SCAN single point with Bader charges (24 atoms, 120 k-points): 40 s on 16 vCPUs (AMD EPYC)."]}}